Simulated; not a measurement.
{"formula": "AgIn3Bi", "space_group": "P2_1/m", "property": "relaxed structure and formation energy", "method": {"name": "r²SCAN+rVV10", "program": "dft"}, "notes": ["DFT took every step of the relaxation. No distortion of lower symmetry was looked for, except any that an order of spins or orbitals brings, so the crystal may be unstable against one.", "The values with spin–orbit coupling rest on a further run, with no atom moved. All the others leave it out.", "The hull is built from a list of measured and predicted phases of these elements, in the same method. Most of those were relaxed by a learned potential and then loosely by DFT, which in a few left the potential's cell as it was.", "In our tests the cohesive energies of 22 transition metals missed by 0.4 eV per atom on average, and a compound carries its elements' errors in proportion.", "Without spin–orbit coupling, which lowers free atoms of Tl, Pb, Bi and Po, the cohesive energy is too high.", "The states at the Fermi level are averaged over about 0.1 eV.", "A label such as In1 counts that element's sites, in the structure's order.", "The formation energy is relative to fcc Ag, fcc In and rhombohedral Bi.", "Our list of phases has no other structure of this formula, so none was compared."], "caution": "Some of these results are doubtful; see the notes after them.", "values": {"formation_energy_eV_per_atom": 0.043, "energy_above_hull_meV_per_atom": 91, "cohesive_energy_eV_per_atom": 2.69, "band_gap_eV": 0.0, "states_at_fermi_level_per_eV_per_atom": 0.4, "unenhanced_sommerfeld_coefficient_mJ_per_K2_per_mol_of_atoms": 0.95, "density_g_per_cm3": 8.66, "volume_Å3_per_atom": 25.35, "magnetic_order": "none", "formation_energy_with_spin_orbit_eV_per_atom": 0.038, "band_gap_with_spin_orbit_eV": 0.0, "states_at_fermi_level_with_spin_orbit_per_eV_per_atom": 0.41, "dimensions_of_bonding": 3, "is_polar": false, "nearest_neighbours_Å": {"Ag–In": 2.89, "In–In": 2.94, "Ag–Bi": 3.04}, "neighbours": {"Ag": "6 In at 2.89 to 3.00 Å, 2 Bi at 3.04 Å and 2 Ag at 3.44 Å", "In1": "3 Ag (2 at 2.90 and 1 at 3.00 Å), 6 In at 2.94 to 3.61 Å and 2 Bi at 3.38 Å", "In2": "3 Ag (2 at 2.89 and 1 at 2.95 Å), 7 In at 3.15 to 3.61 Å and 2 Bi at 3.53 Å", "In3": "7 In (1 at 2.94, 4 at 3.15 and 2 at 3.44 Å) and 1 Bi at 3.25 Å", "Bi": "2 Ag at 3.04 Å, 5 In (1 at 3.25, 2 at 3.38 and 2 at 3.53 Å) and 4 Bi (2 at 3.41 and 2 at 3.44 Å)"}, "lowest_mixture_of_other_formulas": [{"formula": "AgIn2", "space_group": "Fm-3m", "share_of_atoms": 0.6, "formation_energy_eV_per_atom": -0.053, "structure_is_by_analogy": true}, {"formula": "InBi", "space_group": "F-43m", "share_of_atoms": 0.4, "formation_energy_eV_per_atom": -0.04, "structure_is_from": "the Materials Project"}], "energy_above_that_mixture_meV_per_atom": 91}, "structure": {"cell": {"a": 8.985, "b": 3.441, "c": 9.03, "beta": 114.79}, "sites": [["Ag", "2e", 0.015, 0.25, 0.2525], ["In", "2e", 0.1629, 0.25, 0.619], ["In", "2e", 0.169, 0.25, 0.021], ["In", "2e", 0.4917, -0.25, 0.1422], ["Bi", "2e", 0.6776, 0.25, 0.6027]], "relaxed_in": "r²SCAN+rVV10", "before_relaxation": {"source": "a calculated one from the Alexandria database", "space_group": "P2_1/m", "cell": {"a": 8.641, "b": 3.417, "c": 9.338, "beta": 107.69}, "sites": [["Ag", "2e", 0.0169, 0.25, 0.2481], ["In", "2e", 0.1645, 0.25, 0.5908], ["In", "2e", 0.1786, 0.25, 0.0062], ["In", "2e", 0.5598, 0.25, 0.1673], ["Bi", "2e", 0.6669, 0.25, 0.6407]]}}, "notes_on_the_results": {"notes": ["The crystal's relaxation moved far from the starting structure.", "Started from a learned potential's guess instead, DFT relaxes the crystal into another form, which isn't clearly lower.", "The AgIn₂ in the mixture lies 4 meV per atom below a measured form, which is in space group I4/mcm (COD 1509415).", "The InBi in the mixture lies 13 meV per atom below a measured form, which is in space group P4/nmm (COD 9008957).", "No lower state came from starting with parallel or opposed spins."], "on_the_method": {"known_error": "On compounds with a large volume per atom in our tests, it missed measured formation enthalpies by 0.06 eV per atom and volumes by 1.7% on average. Its competing phases and elements may have used any of our builds. Put on one zero, their energies agreed within 0.13 meV per atom in nine of ten, but about one magnetic run in fifty ended in another state."}}, "run_times": {"relaxation_and_ground_state": ["The learned potential PET-MAD, first guess at the structure, which DFT may not use (10 atoms): 13 s on 4 vCPUs (Intel Xeon).", "r²SCAN+rVV10 single point, 9 runs (10 atoms): from 12 s (40 k-points, spin-polarised) to 14 s (144 k-points, light settings) on 4 vCPUs (AMD EPYC), summing to 2.0 min.", "r²SCAN+rVV10 single point, 16 runs: from 6 s (10 atoms, 144 k-points, spin-polarised, light settings) to 26 s (20 atoms, 72 k-points, spin-polarised, light settings) on 16 vCPUs (AMD EPYC), summing to 3.8 min.", "r²SCAN+rVV10 relaxation, 6 runs (10 atoms): from 8 s (60 k-points, 5 steps) to 36 s (360 k-points, 8 steps) on 16 vCPUs (AMD EPYC), summing to 2.2 min.", "r²SCAN+rVV10 single point with band energies (10 atoms, 180 k-points, bands at 261 k-points): 22 s on 16 vCPUs (AMD EPYC).", "r²SCAN+rVV10 single point with density of states (10 atoms, 84 k-points, 672-point k-mesh for the density of states): 10 s on 16 vCPUs (AMD EPYC).", "r²SCAN+rVV10+SOC single point with density of states (10 atoms, 84 k-points, 672-point k-mesh for the density of states): 40 s on 16 vCPUs (AMD EPYC).", "Together these used 2.1 vCPU-hours."]}}